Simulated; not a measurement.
{"defect": "Hf in place of Zn", "place": "0.2 Å into the amorphous HfO₂ from interface 1, amorphous InGaZn₄O₇ under amorphous HfO₂", "stack": "amorphous HfO₂ on amorphous InGaZn₄O₇", "series": ["Hf on the Zn site of amorphous InGaZn₄O₇ in a stack of amorphous HfO₂ on amorphous InGaZn₄O₇, by its depth at interface 1, amorphous InGaZn₄O₇ under amorphous HfO₂"], "model": "The clean cell has 263 atoms and is 11.0 × 11.0 Å in the plane. It repeats 14 Å of amorphous InGaZn₄O₇ and 12 Å of amorphous HfO₂, with no vacuum. The periodic stack has 14 Å of amorphous InGaZn₄O₇ and 12 Å of amorphous HfO₂, with two abrupt interfaces and no hydrogen. Both glasses were melted and quenched together, with walls to keep their cations from mixing, on the learned potential NEP89, and then annealed on the learned potential PET-MAD, while a restraint kept the layers from polarising along the normal. This one was chosen from 10 that r²SCAN relaxed, by their energies, gaps, built-in fields and odd coordinations. r²SCAN aged it by keeping whichever of 560 local disturbances lowered it, and relaxed its atoms and its period at a fixed area. It is one model of many possible local structures.", "method": "Plane-wave PAW DFT in our DFT code, with waves that fade out about a cutoff of 510 eV and end at 561, the one k-point (¼, ¼, ¼) and 0.01 eV of Gaussian smearing. The meta-GGA r²SCAN and the screened hybrid HSE06 each relaxed all the atoms, at a fixed lattice. The learned potential PET-MAD, which knows no charge, relaxed 46 starts near this site and proposed 10 forms. Rough neutral single points, and then the relaxed states' orbitals, suggested which charges could be stable with the Fermi level between about 0.0 and 4.1 eV on HSE06's scale below. No charge past ±4 was tried, nor past ±2 in a cell that differs from the clean one only by an O atom or an added H. r²SCAN relaxed the likeliest forms, and some that were built by rule, with the charge +2, +1 or 0. In each charge that it held, it also relaxed any new form among the lowest two that another learned potential found from those forms and 32 or more distortions. That search had two rounds, whose starts and forms are counted together, repeats included. The second had more and other distortions, and handed up to twice as many forms to r²SCAN. HSE06 relaxed the lowest of them and further starts, with the charge +2 or +1. Each charge's lowest state was then solved again, in every functional, with a free spin and a search for lower electronic states. A charge counts only if it stays at the defect. Its periodic images are removed by this study's own solution of Komsa and Pasquarello's model, with a Gaussian charge and a fitted dipole between layers of calculated permittivity, lined up at the far atoms. As a check, HSE06 relaxed each state again in a cell of twice the area, without that search. A layer's band edges are calculated apart, in the same functional on a k-mesh, and lined up by the potential at its inner atoms. They are the bulk material's, and lack a thin layer's confinement, though a monolayer's are those of the lone sheet. A crystal's have r²SCAN's shift from spin–orbit coupling, which nothing else has, and a glass's lie in the tails of its bands. No energy has vibrations or temperature.", "known_errors": "Against 10 measured levels of dangling bonds at Si and SiC under SiO₂, HSE06 was 0.58 eV off on average (28% of the gap). That failed our check, as it did no better between like cases than predicting no change. On Si its +1/0 levels were on average 0.31 eV too low (28%), and its 0/−1 levels 0.13 eV too high (12%). On SiC those of a C adatom over a second-layer C, which may not be the measured centre, were 2.01 eV too high (62%). Against 46 measured levels of main-group defects in bulk crystals, placed in the middle of such stacks' channels, HSE06 gave a value for 43, and was 0.13 eV off on average (7% of the gap). That missed our marks, but beat predicting no change between like cases. Against 24 measured levels of transition metals placed likewise, HSE06 was 0.18 eV off on average (13% of the gap). That passed our check. Against 9 measured levels in insulators, which are less surely assigned, HSE06 gave a value for 7, and was 0.54 eV off on average (8% of the insulator's calculated gap), mostly too low. That missed our marks, but beat predicting no change between like cases. Against 36 measured valence offsets at insulators, HSE06 was 0.73 eV off on average (36% of their size), mostly too low. That missed our marks, but beat predicting no change between like cases. HSE06's isotropic hyperfine couplings were a median of 22% from 9 measured ones. That missed our marks, but beat predicting no change between like cases. A 4×4 k-mesh moved r²SCAN's formation energies of seven defects by up to 0.03 eV (about 1%) in a stack on Si that is 12 Å wide, and a Si vacancy's by 0.18 eV (about 5%) in one of 11 Å. The search for forms had one round unless the method says two, and it can miss a lower one, above all in a glass. After one round, a harder search put some charge over 0.1 eV lower in r²SCAN in 18 of 70 random defects, by 0.55 eV on average (19% of those formation energies) and up to 1.3. After two, a third round did so in 8 of 50 others, by 0.47 eV on average (23% of those formation energies) and up to 1.0. A state with fewer than two unpaired electrons had our DFT code's light search for lower electronic states, and its standard one lowered none of 180 such states. In 139 defects, VASP's r²SCAN levels on the same structures differed by 0.02 eV on average (0.8% of the first layer's HSE06 gap).", "notes": ["None of the other charges that were tried gave HSE06 a deep level in that range. This cell can't show a shallow level.", "The defect may have further levels in its own layer's wider gap, since a charge whose orbital lies in the bands of amorphous InGaZn₄O₇ can't be kept on it here.", "In HSE06 the valence band of amorphous HfO₂ reaches into the gap of amorphous InGaZn₄O₇, to 0.29 eV, so a level or a Fermi level under that lies in that band."], "conventions": "Edges, levels and orbitals count from each functional's own valence edge of amorphous InGaZn₄O₇, where that layer comes nearest to the defect. A formation energy has the Fermi level there, and exchanges atoms with hcp Hf and hcp Zn. A solid element has its r²SCAN structure, a dense k-mesh, and no spin unless it's Cr, Mn, Fe, Co or Ni. A hybrid's energy for a metal is a doubtful zero, as the program often warned there of an unstable state, and its search lowered Co and Ni by 0.1 to 0.3 eV an atom. Atoms keep their numbers in the clean stack. The near atoms' places count from the defect's centre, with z across the layers. Each is at its periodic image nearest that, so a bond may cross the cell's edge. An IAO charge is an atom's charge in our DFT code's intrinsic atomic orbitals.", "the_site_in_the_clean_stack_in_HSE06": {"atoms": [{"atom": "Zn26", "bonds_angstrom": ["O 1.941", "O 1.982", "O 2.006", "O 2.040"], "bond_angles_degrees": [81.0, 93.7, 114.1, 114.4, 118.8, 128.7], "iao_charge": 1.5}]}, "band_edges_eV": {"HSE06": {"amorphous InGaZn₄O₇": {"valence": 0.0, "conduction": 2.47}, "amorphous HfO₂": {"valence": 0.29, "conduction": 5.85}}, "HISS": {"amorphous InGaZn₄O₇": {"valence": 0.0, "conduction": 3.4}, "amorphous HfO₂": {"valence": 0.34, "conduction": 6.69}}, "TASK": {"amorphous InGaZn₄O₇": {"valence": 0.0, "conduction": 2.25}, "amorphous HfO₂": {"valence": 0.11, "conduction": 5.43}}, "r²SCAN": {"amorphous InGaZn₄O₇": {"valence": 0.0, "conduction": 1.32}, "amorphous HfO₂": {"valence": 0.15, "conduction": 4.59}}}, "lowest held charges as the Fermi level rises through the gap of amorphous InGaZn₄O₇": {"HSE06": ["+2"], "HISS": ["+2"], "TASK": ["+2"], "r²SCAN": ["+2"]}, "charge_states": [{"charge": "+2", "formation_energy_eV": {"HSE06": -10.14, "HISS": -11.46, "r²SCAN": -8.48}, "in_HSE06": {"net_spin_moment_mu_B": 0, "atoms": [{"atom": "Hf264", "bonds_angstrom": {"O192": 2.01, "O129": 2.047, "O78": 2.058, "O127": 2.072, "O117": 2.203, "O136": 2.256}, "iao_charge": 1.44}, {"atom": "Ga9", "bonds_angstrom": {"O92": 1.824, "O91": 1.844, "O122": 1.853, "O83": 1.858}, "bond_angles_degrees": [100.2, 100.8, 102.2, 109.8, 115.4, 124.0], "iao_charge": 0.98, "iao_charge_in_the_clean_stack": 0.96}, {"atom": "O241", "bonds_angstrom": {"Zn32": 1.961, "Hf167": 2.096, "Hf169": 2.196}, "bond_angles_degrees": [99.8, 117.5, 132.7], "iao_charge": -0.95, "iao_charge_in_the_clean_stack": -0.92}, {"atom": "O80", "bonds_angstrom": {"Hf150": 2.043, "Hf167": 2.148, "Hf176": 2.211}, "bond_angles_degrees": [91.4, 100.6, 128.6], "iao_charge": -0.79, "iao_charge_in_the_clean_stack": -0.8}, {"atom": "Hf159", "bonds_angstrom": {"O200": 2.07, "O196": 2.082, "O251": 2.106, "O247": 2.113, "O82": 2.149, "O75": 2.158}, "iao_charge": 1.56, "iao_charge_in_the_clean_stack": 1.54}, {"atom": "O119", "bonds_angstrom": {"Hf165": 2.021, "Hf152": 2.05, "Hf180": 2.127}, "bond_angles_degrees": [96.7, 125.8, 137.5], "iao_charge": -0.76, "iao_charge_in_the_clean_stack": -0.77}, {"atom": "Hf171", "bonds_angstrom": {"O94": 1.915, "O88": 2.049, "O75": 2.065, "O248": 2.076, "O247": 2.161, "O202": 2.731}, "iao_charge": 1.53, "iao_charge_in_the_clean_stack": 1.5}, {"atom": "Hf182", "bonds_angstrom": {"O213": 1.96, "O199": 2.042, "O210": 2.057, "O136": 2.119, "O233": 2.177, "O117": 2.351}, "iao_charge": 1.55, "iao_charge_in_the_clean_stack": 1.56}], "new_bonds_angstrom": {"O78–Hf264": 2.06, "O80–Hf167": 2.15, "O117–Hf264": 2.2, "O127–Hf264": 2.07, "O129–Hf264": 2.05, "O133–Hf144": 2.71, "O136–Hf264": 2.26, "Hf171–O202": 2.73, "O192–Hf264": 2.01}, "broken_bonds_angstrom": {"Ga9–O241": 2.69, "O80–Hf159": 3.3, "O119–Hf171": 3.0, "Hf182–O192": 3.19}, "largest_move_of_a_host_atom_angstrom": {"within 5 Å": 0.82, "beyond": 0.39}, "included_correction_for_periodic_images_eV": 0.11, "near_atoms_angstrom": {"Hf264": [0.0, 0.0, 0.0], "O192": [0.65, -0.91, 1.67], "O129": [1.47, -1.21, -0.75], "O78": [-1.33, -1.46, -0.58], "O127": [-0.81, 1.77, -0.72], "O117": [1.87, 1.11, 0.35], "O136": [-0.44, 1.34, 1.76], "O256": [-2.44, 0.08, 1.57], "Hf167": [2.69, -0.77, 1.14], "Zn37": [1.17, 2.66, -0.9], "Hf162": [-2.21, 2.09, 0.88], "Hf161": [-0.82, -0.38, 3.04], "Zn28": [2.15, -0.35, -2.38], "Zn24": [0.69, -2.89, -1.51], "O137": [1.68, 1.51, -2.55], "Zn34": [-2.62, -0.89, -2.01], "Hf182": [1.42, 2.09, 2.44], "O210": [1.16, 3.53, 0.99], "O199": [2.97, 0.77, 2.63], "O233": [0.45, 1.03, 4.07], "Zn32": [3.99, 1.81, 0.02], "Hf169": [-4.4, -0.4, 0.97], "O241": [4.51, -0.04, 0.41], "O80": [3.11, -1.73, 3.01], "O91": [-4.42, -1.19, -1.13], "O122": [3.79, -1.41, -2.52], "O251": [0.18, -1.58, 4.7], "O92": [4.79, 1.37, -1.96], "O213": [1.99, 3.56, 3.61], "Hf150": [3.42, -3.65, 2.38], "Ga9": [5.28, -0.37, -2.15], "Hf176": [4.61, -0.2, 3.53], "O83": [-4.86, -0.31, -3.79], "Hf159": [1.61, -2.67, 5.8], "O82": [2.64, -0.8, 6.07], "O196": [2.22, -4.29, 4.65], "O200": [-0.18, -3.59, 6.3], "O75": [3.42, -3.37, 6.74], "O247": [1.31, -2.44, 7.88], "Hf165": [4.64, -0.87, 7.12], "Hf152": [1.51, -0.61, 8.92], "O119": [3.54, -0.89, 8.81], "Hf171": [2.8, -3.79, 8.67], "O94": [1.56, -5.2, 8.31], "O88": [2.4, -2.58, 10.28], "O248": [4.56, -4.82, 9.07], "Hf180": [3.87, -1.13, 10.9], "O202": [2.34, -5.32, 10.88]}}, "change of HSE06's formation energy in a cell of twice the area, eV": 0.13, "higher_forms_without_the_electronic_search": {"r²SCAN": [{"eV_higher": 0.35, "net_spin_moment_mu_B": 0, "new_bonds_angstrom": {"O71–Hf264": 2.19, "O78–Hf264": 1.99, "O80–Hf167": 2.17, "O127–Hf264": 2.1, "O129–Hf264": 2.04, "O133–Hf144": 2.7, "O136–Hf164": 2.74, "Hf181–O237": 2.38, "O192–Hf264": 2.1, "O256–Hf264": 2.22}, "broken_bonds_angstrom": {"Ga9–O241": 2.75, "O71–Hf172": 3.45, "O80–Hf159": 3.29, "Hf150–O234": 3.08, "Hf181–O251": 3.23}}]}}], "to_add_to_HSE06's_formation_energies_eV": {"with Hf from amorphous HfO₂ that is in equilibrium with the element O": 10.39}, "charges_tried_and_not_held": {"HSE06": {"+1": "an electron lay in the stack's own empty states, wholly or in part"}, "r²SCAN": {"+1": "an electron lay in the stack's own empty states, wholly or in part", "0": "an electron lay in the stack's own empty states, wholly or in part"}}, "agreement_of_the_functionals": {"formation_energies_of_one_sign": "1 of 1"}, "run_times": ["r²SCAN relaxation in our DFT code, 10 runs (263 atoms): 108 to 1,320 s each on 16 vCPUs (AMD EPYC, Intel Xeon).", "search of the defect's forms with the learned potential PET-MAD, 2 runs (263 atoms): 287 to 343 s each on 16 vCPUs (AMD EPYC).", "r²SCAN single point with a search for lower states in our DFT code, 2 runs (263 atoms): 173 to 224 s each on 32 vCPUs (AMD EPYC, Intel Xeon).", "r²SCAN rough single points on the proposed forms in our DFT code, 2 runs (263 atoms): 57 to 195 s each on 16 vCPUs (AMD EPYC).", "r²SCAN relaxation in our DFT code (263 atoms): 23 s on one H100.", "relaxations with a learned potential, and not DFT, 2 runs (263 atoms): 10 to 15 s each on one shared H100.", "HSE06 relaxation in our DFT code, 2 runs (263 to 526 atoms): 42 to 44 s each on one H200.", "HSE06 single point with a search for lower states in our DFT code, 2 runs (263 atoms): 1,211 to 3,771 s each on 32 vCPUs (AMD EPYC, Intel Xeon).", "HSE06 relaxation in our DFT code, 2 runs (263 atoms): 497 to 1,337 s each on 32 vCPUs (AMD EPYC, Intel Xeon).", "HISS single point with a search for lower states in our DFT code, 2 runs (263 atoms): 1,565 to 1,617 s each on 32 vCPUs (AMD EPYC).", "TASK single point with a search for lower states in our DFT code, 2 runs (263 atoms): 174 to 959 s each on 32 vCPUs (AMD EPYC, Intel Xeon).", "HSE06 relaxation in our DFT code (526 atoms): 102 s on one H100."]}